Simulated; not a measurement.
{"formula": "Y5SeS4", "space_group": "C2/m", "property": "optical response and colour of a metal", "method": {"name": "r²SCAN", "program": "dft", "known_error": "In our tests on 21 metals, its reflectance near 633 nm missed the measured one by 4 percentage points in the median, but by 19 to 28 in copper, TiN and AuAl₂, and in an earlier test by 38 in VN."}, "notes": ["The spectrum is that of independent particles, without local fields or spin–orbit coupling. The free electrons' damping isn't calculated, but taken as 0.1 eV. The transitions between bands are smeared by 0.1 eV, and their lifetimes, which would smooth peaks and dips, are left out.", "A reflectance is a flat surface's at normal incidence, and the colour is that of its mirror reflection in daylight. They and ε are means over polarisations. The film is free-standing and has that mean ε, and the sunlight is AM1.5G. The sphere is far smaller than the wavelength, and a value for a range is a mean over photon energy.", "The lowest plasmon is taken as the first energy at which ε₁ rises through zero with an ε₂ under 2, or under 5 if that zero is sharp. The strongest peak of energy loss can lie far higher."], "values": {"unscreened_plasma_energy_of_free_electrons_eV": 5.24, "least_unscreened_plasma_energy_over_polarisations_eV": 4.51, "polarisation_of_plasmon_and_onset": "in the direction in which the crystal conducts best", "lowest_plasmon_eV": 2.97, "interband_onset_eV": null, "width_of_clear_window_above_plasmon_eV": 0.0, "reflectance_percent": {"450 nm": 37, "550 nm": 72, "633 nm": 82, "650 nm": 83}, "permittivity_at_633_nm": {"ε1": -7.2, "ε2": 2.4}, "interband_ε2": {"0.5 eV": 64, "0.75 eV": 20, "1 eV": 8.5, "1.25 eV": 4.9, "1.5 eV": 3.1, "2 eV": 1.9, "3 eV": 1.3, "5 eV": 3.6}, "plasmonic_quality_−ε1/ε2_at_633_nm": 3.0, "colour_CIELAB": {"L*": 87, "a*": -3, "b*": 32, "C*": 32}, "sunlight_absorbed_by_an_opaque_piece_percent": 25, "daylight_through_a_10_nm_film_percent": 75, "width_of_hyperbolic_range_eV": 0.0, "absorption_of_a_small_sphere_in_water_um2_per_um3": {"400 to 700 nm": 63, "700 to 1350 nm": 3.1}, "mean_interband_ε2_from_800_to_2500_nm": 14}, "structure": {"cell": {"a": 13.079, "b": 3.938, "c": 9.663, "beta": 119.55}, "sites": [["Y", "2a", 0, 0, 0], ["Y", "4i", 0.2064, 0, 0.8081], ["Y", "4i", 0.3915, 0, 0.6049], ["Se", "2c", 0, 0, 0.5], ["S", "4i", 0.2022, 0, 0.2967], ["S", "4i", 0.4028, 0, 0.104]], "relaxed_in": "r²SCAN", "starting_structure": "a calculated one from the Alexandria database"}, "ground_state": {"method": "r²SCAN", "program": "dft", "energy_above_hull_meV_per_atom": 11, "magnetic_order": "none"}, "notes_on_the_results": {"notes": ["The free electrons' plasma energy is 5.24 eV (5.6 at 51° from c, 5.5 along b and 4.5 at 22° from a). The plasmon is given for light polarised in the direction in which the crystal conducts best. With the transitions between bands, the lowest plasmon lies at 2.97 eV, where that polarisation's ε₁ rises through zero and ε₂, with the free electrons' part, is 1.4.", "For light polarised in the direction in which the crystal conducts best, the ε₂ of the transitions between bands is already over 1 at 0.3 eV, the lowest energy that is looked at, so no onset is given. But it falls under 1 higher up. Counting only energies below 5 eV, it stays there longest from 3.44 eV, and that stretch ends at 3.93 eV. It is over 1 at the plasmon, so no clear window, in which it would stay under 1, opens there.", "At 633 nm, depending on the polarisation, the reflectance runs from 80 to 84%, a contrast of 4 points.", "Between 0.5 and 5 eV, a small sphere of it in water absorbs with its most prominent peak at 2.35 eV, where its cross-section for each volume is 136 μm² per μm³ and ε is −3.4 + 1.6i for the polarisation that absorbs most. The sphere's plasmon needs ε₁ near −3.5 and a small ε₂.", "From 2.97 eV to 3.06 eV, ε₁ is negative for one polarisation and positive for another. But to count as hyperbolic it has to be larger in size than ε₂ in both, and no such range is 0.05 eV wide. Within that stretch it comes nearest at 3.01 eV, where ε is −0.17 + 1.6i at 21° from a and 0.17 + 1.4i at 50° from c."]}, "run_times": {"this_property": ["r²SCAN single point with independent-particle optics (10 atoms, 288 k-points, 137 bands, k·p interpolation between the k-points): 48 s on 16 vCPUs (AMD EPYC)."]}}